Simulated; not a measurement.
{"title": "A matched pair for the selective deposition of Co: CoCp(CO)₂, with BuSH as the inhibitor, on Cu(111) and on SiO₂", "precursor": "CoCp(CO)₂ [dicarbonyl(cyclopentadienyl)cobalt]", "inhibitor": "BuSH [butanethiol]", "co-reactant": "H₂ [hydrogen]", "series": ["Selective deposition: each precursor, after BuSH [butanethiol], on two surfaces. The first is bare Cu(111), and the second is amorphous SiO₂ with 4.1 OH per nm²", "Selective deposition: CoCp(CO)₂ [dicarbonyl(cyclopentadienyl)cobalt], after each inhibitor, on two surfaces. The first is bare Cu(111), and the second is amorphous SiO₂ with 4.1 OH per nm²"], "method": "Plane-wave PAW DFT, on periodic slabs. Learned potentials quenched any glass and proposed the poses and paths, and r²SCAN+rVV10 refined the lowest, so it gives the structures, bond lengths and charges. The other functionals' energies are single points on those structures, with hybrids only where the slab has a gap. A lower pose or path may exist, and only a few sorts of first reaction were searched. On a layer those were up to three sorts at what is left of the surface, and one attack on the inhibitor.", "known_errors": "Such calculations failed our test of whether they predict a measured selectivity. A kinetic rule, which we fixed beforehand, turned their energies into a call of growth on one surface, on the other, or with no selectivity. It was right for 22 of 50 published cases (44%), where always saying “no selectivity” is right for 25. Of the 25 selective cases it got 6 and had 3 backwards, and it called 9 of the other 25 selective. Where all the functionals agreed it was right for 19 of 38. On 24 further cases it got 11, as does that same guess. This tests the slabs, the energies and that rule together, and says nothing of any one energy's accuracy. The simpler comparisons of rates that are given here weren't tested themselves, and neither they nor the methods' agreement should be read as a forecast of whether or where a film grows. Each surface is one small, ideal patch, which is taken to stay as it is. A rate is that of the most reactive site that was found, however scarce, so a face with few such sites can seem as reactive as one with many. Steps, grain boundaries, dirt, later reactions, the precursor's decomposition in the gas and the growth of nuclei are left out, so a ratio of first steps' rates isn't a film's selectivity. This method's transition states missed our check against measurements: r²SCAN+rVV10 put 18 of 19, mostly of small molecules on silicon and metals, lower against the gas than experiments do, and was off by 0.38 eV on average (76% of their mean size, or 3.7 decades in a rate at 250 °C), and rev-vdW-DF2 by 0.30 eV (59%). A second check judged r²SCAN+rVV10's mean errors by pass marks that we fixed beforehand. Its measurements are mostly of small molecules, and its desorptions mostly of weakly bound ones, near 200 K. The 55 free-energy barriers to desorption from metals were 22% off, mostly too high, which passes, but is no better than guessing one value for all (rev-vdW-DF2 was 30% off, mostly too low, and misses). Without Au and Ag r²SCAN+rVV10's error is 32%, which would miss. The 31 on bare oxides and graphite were 18% off, which passes (rev-vdW-DF2 was 29% off, and misses). The 20 prefactors of desorption were 1.5 decades off, mostly too high, which only just passes, but is no better than guessing one value for all. The 16 free-energy barriers to a first reaction on metals were 26% off, mostly too low, which misses (rev-vdW-DF2 was 26% off, mostly too low, and misses). The 14 free-energy barriers to a layer's decomposition on metals were 51% off, mostly too high, which misses, and is no better than guessing one value for all (rev-vdW-DF2 was 50% off, and misses). The worst was four times too high, in a perfect layer that left its fragments no free site, and 3 more layers gave no value. The 10 chances that a precursor reacts at a collision were 4.2 decades off, too high in 8, which misses, and is no better than guessing one value for all (rev-vdW-DF2 was 4.0 decades off, too high in 8, and misses). About half of those references are our estimates from the dose that saturates a face, whereas the calculation is for its best site. The 12 chances that H₂ or CH₄ reacts at a collision with a metal were 1.6 decades off, too high in 12, which passes (rev-vdW-DF2 was 1.0 decades off, too high in 10, and passes). The 43 full layers' densities were 27% off, which misses. On metals the outcome was right for 42 of 43 molecules that react on heating, and 18 of 27 that leave whole, which misses. Another 5 of its slowest cases hadn't ended. No rate was checked for a precursor of Mo, Ru or Hf, on a native oxide, or for any precursor on a layer. The SiO₂ slab isn't in its lowest form. The values here count from the slab as it was prepared, unless they say otherwise.", "definitions": "Energies are electronic ones, in eV, with no zero-point term. A binding energy, a top and a reaction energy count from the surface and the molecule apart, and are negative where they lie lower. A reaction's top is its highest saddle, or what stands in for one, and its products may lie higher still. Its barrier is that top above the whole molecule's bound state, as it's given. No barrier was searched between that state and the gas or a path's start, so the desorption barrier is taken as the binding's size. A reaction's values are those of the site where its path was followed, and its product may lie lower at another. A table of the fastest reaction's rates takes each method's own fastest at each temperature. But on a layer each reaction's way in from the gas was followed too, and gives the top where it's the harder step. A layer's loss counts from the intact layer, with any co-reactant apart. It's that of one of the better-held molecules, so a weaker one may go sooner, and the last ones later. A method that has no value for it is given r²SCAN+rVV10's in the fates. Those and the uptakes are a freshly dosed layer's, before any co-reactant. A star marks what is bound to the surface, and ·H a molecule or ligand that has taken up a hydrogen.", "rates": {"about": "Rates are by transition-state theory, from each named method's energies on r²SCAN+rVV10's structures, with a value for each temperature. The spread is the range of the methods' logarithms. rev-vdW-DF2 and optB88-vdW are close kin, so their agreement shows little. Gases are ideal, with their translation, rigid rotation, symmetry number and spin. Calculated vibrations are r²SCAN+rVV10's harmonic ones, of the whole molecule and of the surface's light atoms that it engages. A small imaginary one counts as real, and any under 50 cm⁻¹ is raised to that. Estimated vibrations come from a rule of ours, which turns a gas's rigid motions into soft vibrations and is fitted to calculated ones, so their prefactors are only typical ones. On 919 calculated states, most of them outside that fit, it misses the free energy's thermal part by 12% on average (about 13-fold in a rate at 280 °C), and by far more with bulky ligands, so it's shifted to match a like calculated state where there is one. For a bulky precursor that is bonded or reacting on an insulator's layer, that shift instead comes from fits of ours to how tightly its structure is held, made on about 4,000 calculated states. With each face left out in turn, they miss those states' thermal part by 5% on average (about threefold in a rate at 250 °C). They're less sure in the most crowded states, and at a top that is no saddle. On a conductor's layer the same fits are used, and are less sure, since they were made on insulators. They're corrected there by half of their mean miss on the clean face, for that precursor or else for others. Every site is taken to cover 0.2 nm², to match the calculated one, to ignore its neighbours and to trap each molecule that strikes it while it's empty. Desorption follows from that by detailed balance. “At once” marks a constant over kT/h, about 10¹³ s⁻¹, where this theory fails and no spread is given. A reaction's rate is how fast an unreacted site is converted for good, if that were its only reaction. A product can fall back until its by-product leaves, or until a further step uses it up, which is assumed to take a second. Only the time that a site spends unreacted is counted, so a rate can exceed that step's. A layer's group that leaves as a molecule counts as lost only once it's in the gas. An H atom that splits off an arriving molecule on a metal is assumed not to return. The rate includes the wait for a molecule, so it can't exceed the collisions, and methods that all reach that limit may still differ on the barrier. Tunnelling, other conformers and a weakly bound molecule's free gliding are left out, so the spread isn't the whole error. These are single steps on an ideal face, and not rates of growth.", "celsius": [150, 250, 350], "pressures_Pa": {"precursor": 10, "inhibitor": 100, "co-reactant": 100}}, "surfaces": {"Cu(111)": {"is": "bare Cu(111)", "work_function_eV": {"r²SCAN+rVV10": 4.93}}, "SiO₂": {"is": "amorphous SiO₂ with 4.1 OH per nm²", "note": "This is one patch of 1.5 nm² of one glass, whose sites differ from each other and from other patches'. It has strained small rings, and hollows about 5 Å deep.", "slab's_band_edges_from_the_vacuum_eV": {"r²SCAN+rVV10": {"highest_filled": -8.15, "lowest_empty": -1.93}, "HSE06-D3(BJ)": {"highest_filled": -9.09, "lowest_empty": -1.75}}}}, "precursor_on_the_clean_surfaces": {"SiO₂": {"cell": "1.45 nm², 101 atoms before the gas, 1×1 k-points and 540 eV", "whole_molecule": {"held_by": "1 hydrogen bond between its O and the face's H", "shortest_distances_Å": {"its O to the face's H": 2.02}, "bader_charge_of_the_bound_molecule_e": 0.07, "binding_energy_eV": {"r²SCAN+rVV10": -0.98, "rev-vdW-DF2": -0.83, "optB88-vdW": -1.13, "HSE06-D3(BJ)": -0.95, "ωB97M-V": -1.0, "spread": "0.30 eV (31%)"}, "vibrations": "calculated", "desorption": {"log10_prefactor_per_second_at_250_C": 17.5, "log10_rate_constant_per_second": {"r²SCAN+rVV10": [7.2, 9.2, 10.5], "rev-vdW-DF2": [9.1, 11.8], "optB88-vdW": [5.5, 7.8, 9.3], "HSE06-D3(BJ)": [7.6, 9.5, 10.8], "ωB97M-V": [7.0, 9.1, 10.4]}}}, "fastest_reaction_by_r²SCAN+rVV10_at_250_C": {"equation": "O–H* + CoCp(CO)₂ → O–Co(CO)₂* + CpH", "doubts": ["Some of these results are doubtful; see the notes after them."], "sort": "exchange of its C₅H₅ with the face's O–H", "lengths_at_its_top_Å": {"O–H, parting": 3.62, "Co–O, forming": 2.19}, "vibrations": "calculated", "log10_prefactor_per_second_at_250_C": 13.1, "notes_on_the_results": {"doubts": ["Another proposed path, which might be lower, came to nothing in DFT."]}}, "other_reactions": [{"equation": "CoCp(CO)₂ → Co(C₅H₅)(CO)* + CO"}]}}, "inhibitor_on_the_clean_surfaces": {"Cu(111)": {"cell": "0.88 nm², 64 atoms before the gas, 4×4 k-points and 510 eV", "whole_molecule": {"held_by": "1 bond between its S and the face's Cu", "shortest_distances_Å": {"its S to the face's Cu": 2.34}, "bader_charge_of_the_bound_molecule_e": 0.05, "binding_energy_eV": {"r²SCAN+rVV10": -1.14, "rev-vdW-DF2": -0.9, "optB88-vdW": -1.0, "spread": "0.24 eV (21%)"}, "vibrations": "calculated", "desorption": {"log10_prefactor_per_second_at_250_C": 17.3, "log10_rate_constant_per_second": {"r²SCAN+rVV10": [4.6, 7.0, 8.7], "rev-vdW-DF2": [9.3, 10.6], "optB88-vdW": [6.3, 8.4, 9.9]}}}, "fastest_reaction_by_r²SCAN+rVV10_at_250_C": {"equation": "BuSH → SBu* + H*, by S–H scission", "doubts": ["Some of these results are doubtful; see the notes after them."], "sort": "scission of its S–H bond", "lengths_at_its_top_Å": {"S–H, parting": 1.67}, "bader_charge_of_the_gas's_atoms_at_its_end_e": -0.68, "vibrations": "calculated", "log10_prefactor_per_second_at_250_C": 13.1, "notes_on_the_results": {"doubts": ["Its reaction energy is that of a lower form of the product, to which no way was calculated."]}}, "other_reactions": [{"equation": "BuSH → SH* + C₄H₉*", "doubts": ["Some of these results are doubtful; see the notes after them."], "notes_on_the_results": {"doubts": ["At 250 °C its product mostly falls back.", "Its reaction energy is that of a lower form of the product, to which no way was calculated."]}}]}, "SiO₂": {"cell": "1.45 nm², 101 atoms before the gas, 1×1 k-points and 540 eV", "whole_molecule": {"held_by": "2 hydrogen bonds between its S and the face's H", "shortest_distances_Å": {"its S to the face's H": 2.17}, "bader_charge_of_the_bound_molecule_e": 0.09, "binding_energy_eV": {"r²SCAN+rVV10": -0.94, "rev-vdW-DF2": -0.9, "optB88-vdW": -1.14, "HSE06-D3(BJ)": -1.03, "ωB97M-V": -0.94, "spread": "0.24 eV (26%)"}, "vibrations": "calculated", "desorption": {"log10_prefactor_per_second_at_250_C": 17.4, "log10_rate_constant_per_second": {"r²SCAN+rVV10": [7.6, 9.5, 10.8], "rev-vdW-DF2": [8.1, 9.9], "optB88-vdW": [5.2, 7.5, 9.1], "HSE06-D3(BJ)": [8.6, 10.0], "ωB97M-V": [7.6, 9.5, 10.8]}}}, "fastest_reaction_by_r²SCAN+rVV10_at_250_C": {"equation": "OH* + BuSH → SBu* + H₂O", "sort": "condensation of its S–H with the face's O–H group", "lengths_at_its_top_Å": {"S–H, parting": 1.68, "Si–O, parting": 1.74, "H–O, forming": 1.16, "Si–S, forming": 2.47}, "desorption_barrier_of_the_by_product_eV": {"r²SCAN+rVV10": 0.2, "rev-vdW-DF2": 0.06, "optB88-vdW": 0.13, "HSE06-D3(BJ)": 0.06, "ωB97M-V": 0.17, "spread": "0.14 eV (70%)"}, "vibrations": "calculated", "log10_prefactor_per_second_at_250_C": 11.9}, "other_reactions": [{"equation": "BuSH → SBu* + H*, by S–H scission, opening one of the face's Si–O bonds", "notes_on_the_results": {"doubts": ["At 250 °C its product mostly falls back.", "A path with a saddle 0.12 eV lower was passed over, for its poorer product or its other stages."]}}]}}, "inhibitor_layers": {"Cu(111)": {"form": "a layer of C₄H₉S from BuSH, held by S–Cu bonds (BuSH → C₄H₉S* + ½ H₂)", "molecules_in_the_cell": 9, "molecules_per_nm2": 6.1, "height_Å": 7.9, "bonds_to_the_face": {"S–Cu": {"for_each_molecule": 3.0, "mean_Å": 2.31}}, "share_of_the_face_hidden_from_above": 0.97, "widest_opening_from_above_Å": 0.4, "widest_opening_with_one_missing_Å": 2.2, "energy_of_adding_the_first_eV": {"r²SCAN+rVV10": -1.59, "rev-vdW-DF2": -1.2, "optB88-vdW": -1.23, "spread": "0.39 eV (25%)"}, "loss_by_heat": {"equation": "C₄H₉S* → C₄H₉* + S*", "doubts": ["Some of these results are doubtful; see the notes after them."], "reaction_energy_eV": {"r²SCAN+rVV10": 1.39, "rev-vdW-DF2": 1.29, "optB88-vdW": 1.25, "spread": "0.14 eV (10%)"}, "vibrations": "calculated and estimated", "log10_rate_of_crossing_its_top_per_molecule_per_second": {"r²SCAN+rVV10": [-5.1, -1.6, 0.7], "rev-vdW-DF2": [-3.7, -0.5, 1.7], "optB88-vdW": [-3.4, -0.3, 1.9], "spread": [1.7, 1.3, 1.2]}, "notes_on_the_results": {"doubts": ["By r²SCAN+rVV10 at 250 °C its product mostly falls back, so its rate of crossing is an upper limit on its decomposing by this path.", "In C₄H₉S* → C₄H₉* + S* nothing was followed to the gas. Its products lie where the path ended, which may be far above their lowest places. So the molecule may decompose nearly as fast as it crosses that top."]}}, "loss_by_H₂": {"equation": "C₄H₉S* + H₂ → BuSH + H*", "reaction_energy_with_the_by_product_in_the_gas_eV": {"r²SCAN+rVV10": 1.69, "rev-vdW-DF2": 1.47, "optB88-vdW": 1.7, "spread": "0.23 eV (14%)"}, "the_same_with_the_product_settled_to_a_lower_form_which_the_rates_do_not_use_eV": {"r²SCAN+rVV10": 1.4, "rev-vdW-DF2": 1.22, "optB88-vdW": 1.45, "spread": "0.23 eV (16%)"}, "vibrations": "calculated", "notes_on_the_results": {"doubts": ["This is of H₂'s binding. No bound state of the whole molecule was found."]}}}, "SiO₂": {"form": "a layer of C₄H₉S from BuSH, held by S–Si bonds, in place of some of the face's OH (BuSH + OH* → C₄H₉S* + H₂O)", "molecules_in_the_cell": 5, "molecules_per_nm2": 3.4, "height_Å": 3.5, "bonds_to_the_face": {"S–Si": {"for_each_molecule": 1.0, "mean_Å": 2.11}}, "share_of_the_face_hidden_from_above": 0.94, "widest_opening_from_above_Å": 1.6, "widest_opening_with_one_missing_Å": 2.4, "face's_protons_left_in_the_cell": {"O–H": 1}, "energy_of_adding_the_first_eV": {"r²SCAN+rVV10": 0.24, "rev-vdW-DF2": 0.19, "optB88-vdW": 0.06, "HSE06-D3(BJ)": 0.06, "ωB97M-V": 0.2, "spread": "0.18 eV (75%)"}, "notes_on_the_results": {"doubts": ["By r²SCAN+rVV10 this form wouldn't be taken up in 100 s at 100 Pa and then stay for a second, between 100 and 300 °C, so the layer may not form.", "At 200 °C, with the inhibitor at 100 Pa and what it gives off at 0.1 Pa, this layer's free energy is about 1.7 eV a cell above that of the clean face, by r²SCAN+rVV10 and a lone molecule's thermal terms. So it would fill only with more of the inhibitor, or less of that gas."]}}}, "precursor_on_a_full_layer": {"Cu(111)": {"note": "These take the layer as given, though r²SCAN+rVV10 doesn't show it to stay at 350 °C.", "cell": "1.48 nm², with 234 atoms in the slab and its layer, 2×2 k-points and a cutoff of 540 eV", "not_searched": ["The clean face's reaction CoCp(CO)₂ → C₇H₄CoO₂* + H*, by C–H scission wasn't searched here."], "whole_molecule": {"held_by": "no bond or hydrogen bond, going by distances", "shortest_distances_Å": {"its Co to an inhibitor's H": 3.19}, "height_of_its_Co_above_the_undisturbed_layer's_highest_heavy_atom_Å": 3.4, "bader_charge_of_the_bound_molecule_e": 0.0, "binding_energy_eV": {"r²SCAN+rVV10": -0.37, "rev-vdW-DF2": -0.35, "optB88-vdW": -0.53, "spread": "0.18 eV (49%)"}, "vibrations": "estimated", "desorption": {"log10_rate_constant_per_second": {"r²SCAN+rVV10": ["at once", "at once", "at once"], "rev-vdW-DF2": ["at once", "at once", "at once"], "optB88-vdW": [12.3, "at once", "at once"]}}}}, "SiO₂": "It wasn't calculated, since this layer isn't shown to stay at any of these temperatures, by any of the methods."}, "precursor_on_a_layer_with_one_molecule_missing": {"Cu(111)": {"note": "These take the layer as given, though r²SCAN+rVV10 doesn't show it to stay at 350 °C.", "cell": "1.48 nm², with 220 atoms in the slab and its layer, 2×2 k-points and a cutoff of 540 eV", "not_searched": ["The clean face's reaction CoCp(CO)₂ → C₇H₄CoO₂* + H*, by C–H scission wasn't searched here.", "The products of scission of its Co–C₅H₅ bond didn't keep their bonds as DFT relaxed them."], "whole_molecule": {"held_by": "no bond or hydrogen bond, going by distances", "shortest_distances_Å": {"its O to an inhibitor's H": 2.57}, "height_of_its_Co_above_the_undisturbed_layer's_highest_heavy_atom_Å": 1.6, "bader_charge_of_the_bound_molecule_e": 0.0, "binding_energy_eV": {"r²SCAN+rVV10": -0.5, "rev-vdW-DF2": -0.41, "optB88-vdW": -0.65, "spread": "0.24 eV (48%)"}, "vibrations": "estimated", "desorption": {"log10_rate_constant_per_second": {"r²SCAN+rVV10": [12.6, "at once", "at once"], "rev-vdW-DF2": ["at once", "at once", "at once"], "optB88-vdW": [10.8, 12.0, 12.8]}}}, "fastest_reaction_by_r²SCAN+rVV10_at_250_C": {"equation": "[C₄H₉S]* + CoCp(CO)₂ → [C₄H₉S]Co(C₅H₅)(CO)* + CO, where the inhibitor's group is in square brackets", "sort": "an attack at a lone pair of the inhibitor's S", "lengths_at_its_top_Å": {"Co–C, parting": 2.97, "Co–S, forming": 2.23}, "reaction_energy_with_the_by_product_in_the_gas_eV": {"r²SCAN+rVV10": 1.36, "rev-vdW-DF2": 1.53, "optB88-vdW": 1.23, "spread": "0.30 eV (22%)"}, "desorption_barrier_of_the_by_product_eV": {"r²SCAN+rVV10": 0.39, "rev-vdW-DF2": -0.18, "optB88-vdW": -0.15, "spread": "0.57 eV (146%)"}, "vibrations": "estimated", "log10_prefactor_per_second_at_250_C": 10.3}, "other_reactions": [{"equation": "CoCp(CO)₂ → Co(C₅H₅)(CO)* + CO*", "r²SCAN+rVV10": {"reaction_energy_eV": 0.89}, "notes_on_the_results": {"doubts": ["At 250 °C its product mostly falls back."]}}]}, "SiO₂": "It wasn't calculated, since this layer isn't shown to stay at any of these temperatures, by any of the methods."}, "comparison": {"about": "These are calculated steps on ideal slabs, and no forecast of whether or where a film grows, even where the methods agree. A rule that we built on such steps called 22 of 50 published cases of selective deposition rightly (44%), where always saying “no selectivity” gets 25. What follows comes from the same states as the rates above. The precursor's uptake is how often an empty site gains it for at least a second. Where the bound molecule stays that long, every collision is assumed to count, less any that a calculated saddle before that state turns back. Otherwise it's the collisions times the chance of its likeliest reaction that leaves its central atom there. It has a range where a product can fall back or carry that atom off, or where the whole molecule, if it ignored its neighbours, would fill most sites but leaves within a second, as the further step that uses that state up takes a second or no time. Where r²SCAN+rVV10 has a by-product leave within that second, its calculated exit is the further step, and gives no range. By our own criterion the inhibitor stays where a lone molecule takes the layer's form within 100 s at 100 Pa, and then can't return to the gas within a second. A form that loses an H to a metal, or an acidic one to a bare metallic nitride's N or a metal's adsorbed O (whose hop to the metal is assumed), stays instead unless it's over 0.2 eV uphill in free energy, with that H adsorbed or gone as H₂ at 0.1 Pa, and always where we lack the H's energy. The layer is then taken to be complete, unless heat removes one of its molecules, or takes one over the top of a scission on a metal (other than a β hydrogen's), within a second, which may only thin it, and the precursor then has no rate. Nor has it where a form that wouldn't last crosses such a top, or loses one of two fragments other than H, sooner than it returns to the gas. Otherwise, where no form stays the surface is taken to be clean, though a few molecules may still break there, and where only another form does, whose layer wasn't calculated, the precursor has no rate. A layer is full by our own cut-off on what a further molecule gains, and a missing molecule's site is as it was before the inhibitor came. Further bonds, cross-links and reactions of a molecule's leftover ligands are left out, and only a few sorts of loss were searched. A form that has given off a by-product is assumed not to return, though on a hydroxylated oxide it might, by taking a neighbouring OH's proton.", "the_inhibitor's_fate": {"Cu(111)": {"r²SCAN+rVV10": ["stays", "stays", "may decompose"], "rev-vdW-DF2": ["stays", "stays", "may decompose"], "optB88-vdW": ["stays", "stays", "thins or decomposes"]}, "SiO₂": {"r²SCAN+rVV10": ["reacts too slowly to stay", "reacts too slowly to stay", "reacts too slowly to stay"], "rev-vdW-DF2": ["reacts too slowly to stay", "reacts too slowly to stay", "reacts too slowly to stay"], "optB88-vdW": ["reacts too slowly to stay", "reacts too slowly to stay", "reacts too slowly to stay"], "HSE06-D3(BJ)": ["reacts too slowly to stay", "reacts too slowly to stay", "reacts too slowly to stay"], "ωB97M-V": ["reacts too slowly to stay", "reacts too slowly to stay", "reacts too slowly to stay"]}}, "log10_of_the_precursor's_uptake_on_Cu(111)_over_that_on_SiO₂": {"without the inhibitor": {"r²SCAN+rVV10": ["12.7 to 15.4", "10.7 to 13.6"], "rev-vdW-DF2": ["13.2 to 18.4", "8.3 to 15.7", "7.0 to 13.5"], "optB88-vdW": ["9.2 to 14.1", "4.9 to 12.2", "3.6 to 10.7"]}}, "at_250_C": {"the inhibitor": "By r²SCAN+rVV10, on Cu(111) the inhibitor stays, and on SiO₂ it reacts too slowly to stay. On Cu(111) heat breaks up a better-held molecule of the layer in very roughly 10^2 s (C₄H₉S* → C₄H₉* + S*, +1.4 eV), though its fragments lie so high, where its path ended, that they would nearly always rejoin. What that leaves can differ from the calculated gap.", "without the inhibitor": "By r²SCAN+rVV10, on Cu(111) the precursor is taken up by reacting (CoCp(CO)₂ → C₇H₄CoO₂* + H*, by C–H scission), at about 10^2 s⁻¹, or at about 10^4 s⁻¹ if the product of another path (CoCp(CO)₂ → Co(C₅H₅)(CO)* + CO*), which can fall back, is used up at once. On Cu(111) that holds only if the H that it loses doesn't return. On SiO₂ the precursor is taken up by reacting (O–H* + CoCp(CO)₂ → O–Co(CO)₂* + CpH), at under 10^-10 s⁻¹. On SiO₂ that reaction may have an easier way than the one that is given, so the rate may be too low. Its calculated uptake is at least tenfold faster on Cu(111) by all 3 methods."}}, "run_times": {"about": "Measured hours of all the calculations that this pair draws on, most of which other records share. A card is a GPU.", "programs": ["dft", "dft", "PET-MAD-S 1.6.0", "dft-python", "simple-dftd3 1.7"], "r²SCAN+rVV10": {"core_hours": 2744.41}, "rev-vdW-DF2": {"core_hours": 257.32}, "optB88-vdW": {"core_hours": 254.24}, "HSE06-D3(BJ)": {"core_hours": 21.46, "card_hours": 0.13}, "ωB97M-V": {"core_hours": 174.14, "card_hours": 0.25}, "searches, and other runs": {"core_hours": 1010.14, "card_hours": 0.29}}}